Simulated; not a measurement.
{"property": "hyperfine couplings of a paramagnetic defect, as ESR and ENDOR would see them", "host": "monoclinic HfO₂", "formula": "HfO2", "defect": "Fe on a site of Hf", "symbol": "Fe_Hf", "charge": -2, "spin_S": "2", "method": "Every coupling is calculated by DFT, and not measured, in the plane-wave PAW program VASP 6.6.1 (a patched build), with the tensors as in Szász, Hornos, Marsman and Gali (Phys. Rev. B 88, 075202). Each is under its method's name: the screened hybrid HSE06; DD-PBE0, an unscreened hybrid with a share of 1/ε∞ = 0.22 of exact exchange (with ε∞ from r²SCAN in our DFT code); the meta-GGA r²SCAN; or the GGA PBEsol. With less exact exchange a trapped carrier tends to spread further. The cell has 144 sites, on r²SCAN's lattice from our DFT code, with the Γ point alone, a cutoff of 400 eV and the PAW files Fe_pv, Hf_sv and O. The starting structure and the spin came from an earlier search over sites, shapes and spins, in r²SCAN and HSE06 in our DFT code. HSE06 relaxed it at that spin, aiming at forces under 0.05 eV/Å. Each method was then made self-consistent at that one structure and spin, from HSE06's orbitals. The contact term includes VASP's perturbative term for the core's polarisation at Fe and O, which VASP finds with a GGA's potential in every method. It leaves out the frozen core's polarisation at Hf. No quadrupole coupling is given for Hf, as the field gradient there depends too much on the PAW file or on spin–orbit coupling. No zero-field splitting is given, since this method can't give one for spins on heavier atoms or on separate anions. The calculation is scalar-relativistic, with no spin–orbit coupling, and so has no g shift and no orbital term. It has no vibrations either. Nuclear spins, moments and abundances are from EasySpin's table, after Stone (IAEA INDC(NDS)-0658 and 0650).", "lab_check": "For transition-metal guests' own nuclei, the method missed its check against 28 measured couplings: HSE06's median error in a coupling's size was 39%, with 8 within 30%. DD-PBE0's was 39%, r²SCAN's 51% and PBEsol's 48%. Even the 16 d³ and d⁵ ions of V to Fe, which have little orbital moment, were all too small in size in HSE06, by 30 to 57%. The 5 d⁷ and d⁸ ions of Co, Ni and Cu, whose orbital term is left out, were all too large, by 15 to 216%. For nuclei other than transition-metal guests' own, the method passed its check against 73 measured couplings of 45 centres: HSE06's median error in a coupling's size was 7%, with 65 within 30%. DD-PBE0's was 7%, r²SCAN's 10% and PBEsol's 19%. HSE06's median error in 16 measured quadrupole couplings' sizes was 8%, and 58 of 71 centres had the point group of their source's model. Signs weren't checked, and many of the measured values were read from abstracts or from others' tables. Another 8 measured centres have no finished calculation.", "known_error": "In tests in HSE06 on a few centres, the largest coupling of the atom with the most spin changed by up to 7% in a cell twice as large (5 centres, in SiC, AlN, Si₃N₄ and HfO₂), by up to 3% with a higher cutoff and finer grids (9 centres), and by under 1% when relaxed further (10). In the first two of those tests, weaker couplings changed by up to 11% and 6%. All of those were at the Γ point. For five more centres in smaller cells of InGaZnO₄, In₂O₃ and ZnO, three of them at a mean-value point, the higher cutoff and finer grids changed none by over 4%. In narrower gaps the spin reaches further, and the errors are larger: for Se⁺ in Si, in PBEsol, 512 sites on a mesh changed the nearest Si's coupling by about 20%, and a weaker one by over a factor of two. Each PAW file was tested on a few small radicals or free ions, against all-electron X2C in PySCF in the same functional, with the coupling's operator by our own code. Each isotope below has VASP's error in a for the worst test with s-like spin, and for the worst with pure p or d spin, whose a comes from polarisation alone, where there was such a test. Those errors are percentages of the all-electron HSE06 value, and a positive one lies on the side away from zero. With p or d spin, much of r²SCAN's and PBEsol's difference from HSE06 in a is this error in the core's treatment, so b and the atoms' spins compare the functionals more fairly. The field gradients weren't tested in that way. Quadrupole couplings of B, Zn, Ga, Ge and In may be somewhat off. Searching 47 defects again, with three times the random moves, found a state that was over 0.1 eV lower at 5 of their 154 stable charges (3%), all in oxides.", "definitions": "Couplings are for H = S·A·I, with the state's whole spin S, and include the sign of the isotope's magnetic moment. The isotropic part a is the contact term. The axial part b is half of the dipolar principal value of largest size, so an axial tensor has a + 2b along its axis and a − b across it. At g = 2, 28.0 MHz splits a line by 1 mT. Vzz is the electric field gradient's principal value of largest size, and η is |Vxx − Vyy|/|Vzz|. In the methods other than HSE06, b and Vzz are from the principal values whose axes lie nearest to HSE06's. An atom's spin is the net spin, in electrons, of all the space that is nearer to it than to any other atom, so a vacancy's is shared among its neighbours. The parts by angular momentum are those within its PAW sphere, which misses much of a diffuse orbital and can take in some of a neighbour's. Places are in Å from the defect's middle. They and the axes are in the Cartesian frame of the primitive cell below. A small v is a vacancy.", "notes": ["Spin lies in the d shell of Fe. Except in high-spin d⁵ and octahedral d³, the missing orbital term can change its couplings by up to a factor of three, or even their sign."], "structure_in_HSE06": {"in_words": "One Fe lies on a 7-fold site of Hf, with 7 O at 2.09 to 2.45 Å.", "atoms_as_element_x_y_z_spin": ["Fe 0.00 0.00 0.00 3.74", "O 1.75 -1.10 0.26 0.04", "O 1.13 1.57 -0.80 0.04", "O 0.69 0.67 1.92 0.05", "O -0.72 -1.48 -1.51 0.03", "O -1.71 1.18 1.01 0.03", "O -1.19 -1.60 1.19 0.02", "O -1.26 1.14 -1.76 0.02"]}, "spin_on_all_atoms_by_element": {"HSE06": {"Fe": 3.74, "Hf": 0.02, "O": 0.24}, "DD-PBE0": {"Fe": 3.73, "Hf": 0.02, "O": 0.25}, "r²SCAN": {"Fe": 3.69, "Hf": 0.02, "O": 0.29}, "PBEsol": {"Fe": 3.61, "Hf": 0.03, "O": 0.36}}, "isotopes": {"⁵⁷Fe": {"I": "1/2", "γ/2π_MHz/T": 1.379, "natural_abundance_percent": 2.119, "tests_on_radicals": {"with pure d spin": {"all_electron_a_in_HSE06_MHz": -40.0, "VASP's_error_percent": {"HSE06": -3, "r²SCAN": 23, "PBEsol": 2}}}}, "¹⁷O": {"I": "5/2", "γ/2π_MHz/T": -5.774, "Q_barn": -0.0256, "natural_abundance_percent": 0.038, "tests_on_radicals": {"with s-like spin": {"all_electron_a_in_HSE06_MHz": -275, "VASP's_error_percent": {"HSE06": 3, "r²SCAN": 15, "PBEsol": 6}}, "with pure p spin": {"all_electron_a_in_HSE06_MHz": -58.8, "VASP's_error_percent": {"HSE06": 5, "r²SCAN": 69, "PBEsol": 19}}, "VASP's_error_in_b_in_HSE06_percent": 2}}, "¹⁷⁷Hf": {"I": "7/2", "γ/2π_MHz/T": 1.728, "Q_barn": 3.37, "natural_abundance_percent": 18.6, "tests_on_radicals": {"with pure d spin": "none", "with s-like spin": {"all_electron_a_in_HSE06_MHz": 511, "VASP's_error_percent": {"HSE06": 10, "r²SCAN": 10, "PBEsol": 12}}, "VASP's_error_in_b_in_HSE06_percent": -7}}}, "about_the_shells": "No symmetry was imposed on the runs. The approximate point group has those of the crystal's operations that keep the nearby atoms within 0.07 Å (0.2 Å in a flexible network, if its bonds match), and the main spins and their couplings within 15%, in HSE06 or on a mesh if one was run. Spins and tensors are averaged over it, since the supercell and its k-point often have less symmetry than the defect. Where they split like nuclei by more than that, the group found is too low. A shell is the nuclei of one element that lie about as far from the defect's middle and whose principal values match within about 5% of the largest, by symmetry or by chance. Its values are their mean, and its place, neighbours and axis are those of one of them. Only the defect's own atoms, those with the most spin and the most strongly coupled are given, and none that lies nearly as close to the defect's image in the next cell. The values are for one frozen structure, whose spin can be gathered on fewer atoms than ESR finds. A real centre that hops or tunnels between like distortions shows their average, and one on another of the host's sites may differ.", "approximate_point_group": "C1", "shells": [{"nucleus": "⁵⁷Fe", "count": 1, "role": "the defect's own and the one with the most spin in HSE06", "place_Å": "0.00 0.00 0.00", "neighbours": "6 O at 2.09 to 2.32 Å", "spin_on_each_atom": {"HSE06": 3.737, "DD-PBE0": 3.726, "r²SCAN": 3.692, "PBEsol": 3.611}, "spin_in_its_sphere_in_HSE06": {"s": 0.014, "p": 0.016, "d": 3.661}, "isotropic_a_MHz": {"HSE06": -22.3, "DD-PBE0": -21.9, "r²SCAN": -18.7, "PBEsol": -18.6}, "core's_part_of_a_in_HSE06_MHz": -31.7, "axial_b_MHz": {"HSE06": 5.76, "DD-PBE0": 5.73, "r²SCAN": 5.34, "PBEsol": 5.3}, "principal_values_in_HSE06_MHz": [-29.4, -26.7, -10.7], "axis_of_b_in_HSE06": "-0.07 0.05 1.00"}, {"nucleus": "¹⁷O", "count": 1, "place_Å": "1.75 -1.10 0.26", "from_the_nearest_atom_with_the_most_spin_Å": 2.09, "neighbours": "2 Hf at 1.96 to 2.05 Å and 1 Fe at 2.09 Å", "spin_on_each_atom": {"HSE06": 0.039, "DD-PBE0": 0.041, "r²SCAN": 0.047, "PBEsol": 0.058}, "spin_in_its_sphere_in_HSE06": {"s": 0.005, "p": 0.026}, "isotropic_a_MHz": {"HSE06": -10.8, "DD-PBE0": -10.9, "r²SCAN": -12.1, "PBEsol": -11.7}, "core's_part_of_a_in_HSE06_MHz": 1.01, "axial_b_MHz": {"HSE06": -1.83, "DD-PBE0": -1.86, "r²SCAN": -1.99, "PBEsol": -2.17}, "principal_values_in_HSE06_MHz": [-14.5, -9.44, -8.51], "axis_of_b_in_HSE06": "0.85 -0.51 0.10", "quadrupole_coupling_eQVzz/h_MHz": {"HSE06": 0.47, "DD-PBE0": 0.46, "r²SCAN": 0.44, "PBEsol": 0.51}, "η_in_HSE06": 0.23}, {"nucleus": "¹⁷O", "count": 1, "place_Å": "0.69 0.67 1.92", "from_the_nearest_atom_with_the_most_spin_Å": 2.15, "neighbours": "2 Hf at 1.99 to 2.01 Å and 1 Fe at 2.15 Å", "spin_on_each_atom": {"HSE06": 0.05, "DD-PBE0": 0.052, "r²SCAN": 0.061, "PBEsol": 0.074}, "spin_in_its_sphere_in_HSE06": {"s": 0.004, "p": 0.034}, "isotropic_a_MHz": {"HSE06": -9.02, "DD-PBE0": -9.1, "r²SCAN": -10.8, "PBEsol": -9.61}, "core's_part_of_a_in_HSE06_MHz": 1.41, "axial_b_MHz": {"HSE06": -2.0, "DD-PBE0": -2.04, "r²SCAN": -2.34, "PBEsol": -2.5}, "principal_values_in_HSE06_MHz": [-13.0, -7.42, -6.63], "axis_of_b_in_HSE06": "0.33 0.33 0.88", "quadrupole_coupling_eQVzz/h_MHz": {"HSE06": -0.5, "DD-PBE0": -0.45, "r²SCAN": -0.37, "PBEsol": -0.48}, "η_in_HSE06": 0.43}, {"nucleus": "¹⁷O", "count": 1, "place_Å": "1.13 1.57 -0.80", "from_the_nearest_atom_with_the_most_spin_Å": 2.09, "neighbours": "2 Hf at 1.98 to 2.05 Å and 1 Fe at 2.09 Å", "spin_on_each_atom": {"HSE06": 0.038, "DD-PBE0": 0.039, "r²SCAN": 0.045, "PBEsol": 0.057}, "spin_in_its_sphere_in_HSE06": {"s": 0.004, "p": 0.023}, "isotropic_a_MHz": {"HSE06": -10.0, "DD-PBE0": -10.1, "r²SCAN": -11.4, "PBEsol": -10.9}, "core's_part_of_a_in_HSE06_MHz": 0.9, "axial_b_MHz": {"HSE06": -1.5, "DD-PBE0": -1.53, "r²SCAN": -1.63, "PBEsol": -1.74}, "principal_values_in_HSE06_MHz": [-13.0, -9.14, -7.84], "axis_of_b_in_HSE06": "0.55 0.73 -0.40", "quadrupole_coupling_eQVzz/h_MHz": {"HSE06": -0.93, "DD-PBE0": -0.94, "r²SCAN": -0.95, "PBEsol": -1.19}, "η_in_HSE06": 0.7}, {"nucleus": "¹⁷O", "count": 2, "place_Å": "-0.72 -1.48 -1.51", "from_the_nearest_atom_with_the_most_spin_Å": 2.23, "neighbours": "3 Hf at 2.11 to 2.19 Å and 1 Fe at 2.23 Å", "spin_on_each_atom": {"HSE06": 0.027, "DD-PBE0": 0.028, "r²SCAN": 0.031, "PBEsol": 0.038}, "spin_in_its_sphere_in_HSE06": {"s": 0.003, "p": 0.016}, "isotropic_a_MHz": {"HSE06": -7.17, "DD-PBE0": -7.26, "r²SCAN": -8.3, "PBEsol": -7.99}, "core's_part_of_a_in_HSE06_MHz": 0.6, "axial_b_MHz": {"HSE06": -1.35, "DD-PBE0": -1.37, "r²SCAN": -1.47, "PBEsol": -1.53}, "principal_values_in_HSE06_MHz": [-9.87, -6.06, -5.57], "axis_of_b_in_HSE06": "0.35 0.66 0.67", "quadrupole_coupling_eQVzz/h_MHz": {"HSE06": -0.63, "DD-PBE0": -0.64, "r²SCAN": -0.68, "PBEsol": -0.77}, "η_in_HSE06": 0.51}, {"nucleus": "¹⁷O", "count": 1, "place_Å": "-1.71 1.18 1.01", "from_the_nearest_atom_with_the_most_spin_Å": 2.31, "neighbours": "3 Hf at 2.08 to 2.19 Å and 1 Fe at 2.31 Å", "spin_on_each_atom": {"HSE06": 0.028, "DD-PBE0": 0.029, "r²SCAN": 0.032, "PBEsol": 0.04}, "spin_in_its_sphere_in_HSE06": {"s": 0.003, "p": 0.02}, "isotropic_a_MHz": {"HSE06": -6.56, "DD-PBE0": -6.64, "r²SCAN": -7.59, "PBEsol": -7.32}, "core's_part_of_a_in_HSE06_MHz": 0.78, "axial_b_MHz": {"HSE06": -1.68, "DD-PBE0": -1.71, "r²SCAN": -1.88, "PBEsol": -2.05}, "principal_values_in_HSE06_MHz": [-9.93, -5.05, -4.69], "axis_of_b_in_HSE06": "0.76 -0.49 -0.43", "quadrupole_coupling_eQVzz/h_MHz": {"HSE06": 0.47, "DD-PBE0": 0.46, "r²SCAN": 0.47, "PBEsol": 0.5}, "η_in_HSE06": 0.44}, {"nucleus": "¹⁷O", "count": 1, "place_Å": "-1.26 1.14 -1.76", "from_the_nearest_atom_with_the_most_spin_Å": 2.45, "neighbours": "3 Hf at 2.09 to 2.15 Å", "spin_on_each_atom": {"HSE06": 0.023, "DD-PBE0": 0.024, "r²SCAN": 0.027, "PBEsol": 0.035}, "spin_in_its_sphere_in_HSE06": {"s": 0.002, "p": 0.016}, "isotropic_a_MHz": {"HSE06": -4.94, "DD-PBE0": -5.02, "r²SCAN": -5.82, "PBEsol": -5.73}, "core's_part_of_a_in_HSE06_MHz": 0.64, "axial_b_MHz": {"HSE06": -1.36, "DD-PBE0": -1.38, "r²SCAN": -1.52, "PBEsol": -1.68}, "principal_values_in_HSE06_MHz": [-7.66, -3.75, -3.42], "axis_of_b_in_HSE06": "0.52 -0.49 0.70", "quadrupole_coupling_eQVzz/h_MHz": {"HSE06": 1.52, "DD-PBE0": 1.48, "r²SCAN": 1.35, "PBEsol": 1.11}, "η_in_HSE06": 0.52}, {"nucleus": "¹⁷⁷Hf", "count": 1, "place_Å": "2.84 -2.55 -0.48", "from_the_nearest_atom_with_the_most_spin_Å": 3.85, "neighbours": "7 O at 1.96 to 2.29 Å", "spin_on_each_atom": {"HSE06": 0.004, "DD-PBE0": 0.005, "r²SCAN": 0.004, "PBEsol": 0.005}, "spin_in_its_sphere_in_HSE06": {"d": 0.005}, "isotropic_a_MHz": {"HSE06": 2.64, "DD-PBE0": 2.76, "r²SCAN": 3.06, "PBEsol": 3.96}, "axial_b_MHz": {"HSE06": 0.14, "DD-PBE0": 0.15, "r²SCAN": 0.16, "PBEsol": 0.21}, "principal_values_in_HSE06_MHz": [2.92, 2.57, 2.42], "axis_of_b_in_HSE06": "-0.60 0.75 0.29"}], "agreement_between_methods": {"about": "Each is against HSE06. The overlap is 1 − Σ|s − s′|/Σ(|s| + |s′|) over all atoms, and is 1 where their spins are the same. The counts and the mean are over the shells above that have a principal value of 5 MHz or more in HSE06, and the mean is of the changes' sizes, in the principal value whose axis lies nearest to that of HSE06's largest. DD-PBE0 has nearly HSE06's share of exact exchange in this host, so their agreement is little test.", "DD-PBE0": {"overlap_of_the_atoms'_spins": 1.0, "shells_with_the_same_sign_of_a": "7 of 7", "same_strongest_shell": true, "mean_change_in_the_largest_principal_value_percent": 1}, "r²SCAN": {"overlap_of_the_atoms'_spins": 0.99, "shells_with_the_same_sign_of_a": "7 of 7", "same_strongest_shell": true, "mean_change_in_the_largest_principal_value_percent": 15}, "PBEsol": {"overlap_of_the_atoms'_spins": 0.97, "shells_with_the_same_sign_of_a": "7 of 7", "same_strongest_shell": true, "mean_change_in_the_largest_principal_value_percent": 14}}, "host_crystal": {"space_group": "P2_1/c", "primitive_cell_Å": ["5.1136 0.0000 -0.0068", "0.0000 5.1816 0.0000", "-0.8647 0.0000 5.2237"], "supercell_matrix": [[-1, 2, -1], [1, 2, 1], [2, -1, -1]], "nearest_image_Å": 12.4}, "run_times": ["a rough start in PBEsol or PBEsol+U, an HSE06 relaxation, and the couplings in HSE06 and then in the three other methods, in VASP (144 atoms): 35,606 s on 16 vCPUs (Intel Xeon)."]}